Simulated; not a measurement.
{"formula": "InGaO3", "space_group": "P6_3/mmc", "property": "relaxed structure and ground state", "method": {"name": "PBE", "program": "VASP 6.6.1", "in_general": "The crystal is relaxed with density functional theory in VASP, a plane-wave PAW code, using PBE, a GGA functional, with spin. DFT starts from a learned potential's guess (PET-MAD or PET-OMat) where that lies near the starting structure, and from the starting structure too where the guess goes far. A few collinear magnetic orders are tried wherever a moment survives, and the relaxation keeps the starting symmetry unless such an order lowers it. All this is at 0 K, for perfectly ordered crystals, without zero-point energy, spin–orbit coupling, a Hubbard U or long-range dispersion forces. VASP gives the energies, forces and stresses, and our own optimiser moves the atoms and the cell, with the stress corrected for the finite cutoff."}, "values": {"volume_Å3_per_atom": 11.98, "density_g_per_cm3": 6.44, "formation_energy_eV_per_atom": -1.685, "band_gap_eV": 1.33, "least_direct_gap_eV": 1.55, "magnetic_order": "none"}, "structure": {"cell": {"a": 3.366, "c": 12.212}, "sites": [["In", "2a", 0, 0, 0], ["Ga", "2c", "1/3", "2/3", 0.25], ["O", "2b", 0, 0, 0.25], ["O", "4f", "1/3", "2/3", 0.0871]], "relaxed_in": "PBE", "starting_structure": "a measured one from the Crystallography Open Database", "before_relaxation": {"space_group": "P6_3/mmc", "cell": {"a": 3.31, "c": 12.039}, "sites": [["In", "2a", 0, 0, 0], ["Ga", "2c", "1/3", "2/3", 0.25], ["O", "2b", 0, 0, 0.25], ["O", "4f", "1/3", "2/3", 0.0861]]}}, "measured": ["Measured at an unlisted temperature: a = 3.310 Å and c = 12.039 Å (Shannon and Prewitt, Journal of Inorganic and Nuclear Chemistry 30, 1389, 1968; COD 4031807). The relaxed volume is 4.9% larger. In the measured cell, the relaxed fractional coordinates put every atom within 0.02 Å of its measured place."], "notes_on_the_results": {"notes": ["Relaxed InGaO₃: space group P6_3/mmc, 10 atoms in the primitive cell, 11.98 Å³ per atom, 6.44 g/cm³", "Neighbours: In has 6 O at 2.22 Å [InO₆ octahedron, angles 81 to 99°]. Ga has 5 O (3 at 1.94 and 2 at 1.99 Å) [GaO₅ trigonal bipyramid]. O1 has 3 Ga at 1.94 Å. O2 has 1 Ga at 1.99 Å and 3 In at 2.22 Å. The shortest In–In distance is 3.37 Å, Ga–Ga 3.37 Å and In–Ga 3.62 Å.", "Formation energy: −1.685 eV per atom, from tetragonal In (space group I4/mmm), α-Ga (space group Cmce) and O₂ molecules.", "Magnetism: no moments survive from a start with parallel spins.", "Band gap (PBE): 1.33 eV, indirect, from a point near k = (0.25, 0, 0) to Γ. The least direct gap is 1.55 eV, at Γ. Here k is in the reciprocal axes of the conventional cell."]}, "run_times": {"this_calculation": ["VASP, PBE single point, 2 runs (10 atoms): 27 s (243 k-points) and 98 s (72 k-points, spin-polarised, light settings) on 16 vCPUs.", "The learned potential PET-OMat, finite-difference Hessian to precondition DFT's relaxation (10 atoms): 9 s on 4 vCPUs (Intel Xeon).", "VASP, PBE relaxation (10 atoms, 72 k-points, 3 steps): 81 s on 16 vCPUs (AMD EPYC).", "VASP, PBE single point with band energies (10 atoms, 98 k-points, bands at 71 k-points): 2.0 min on 16 vCPUs (AMD EPYC).", "Together these used 88 vCPU-minutes."]}}